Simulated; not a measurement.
{"formula": "Mg3Pd2Ga7", "space_group": "R-3m", "property": "orbital make-up of the electronic states", "method": {"name": "r²SCAN, with Löwdin's projections of the states", "program": "our DFT code", "known_error": "In our tests on 61 crystals, our DFT code and VASP agreed within 0.05 eV on a centre and 1 point on a share nine times in ten, but another choice of orbitals often changes a share by 10 to 60% of itself, and typically moves a centre by 0.1 eV, or by 0.3 for an early metal's d and 0.7 for a metal's p."}, "notes": ["Our DFT code projects the states on free atoms' orbitals, made orthogonal by Löwdin's method, and our own script averages over energy, so counts and shares are approximate.", "A shell's centre is the mean energy of the middle 80% of its filled states, over all its element's atoms, and its marks are the means around their 10% and 90% points. Its count includes its share of the bonds, so a formally empty shell has one too.", "Energies are from the Fermi level, and states are counted down to −12 eV, or −17 for Ga 4s and Ga 4p. A shell may have gaps between its marks, so its centre is a mean and needn't be a level. Weight in a distant band can pull a mark far out, and the centre too.", "Densities of states are of both spins, and are converged to about 5%, except beside narrow peaks and in dips. Those at the Fermi level are averaged over about 0.1 eV, so beside a steep edge they take in its tail.", "The rest of the states lies in shells that aren't named, such as most elements' outer s, or in no orbital, as between the atoms. Most metals' empty p shells aren't projected on, so their neighbours' counts and shares take in part of that weight."], "caution": "The crystal's structure or ground state is in some doubt; see the notes after the results.", "structure": {"cell": {"a": 5.337, "c": 25.356}, "sites": [["Mg", "3a", 0, 0, 0], ["Mg", "6c", 0, 0, 0.1444], ["Pd", "6c", 0, 0, 0.336], ["Ga", "3b", 0, 0, 0.5], ["Ga", "18h", 0.1626, 0.8374, 0.2505]], "relaxed_in": "r²SCAN", "starting_structure": "a calculated one from the Alexandria database"}, "values": {"filled_shells": {"Pd 4d": {"electrons_per_atom": 9.4, "centre_eV": -3.61, "lower_mark_eV": -5.2, "upper_mark_eV": -2.0}, "Ga 4s": {"electrons_per_atom": 1.1, "centre_eV": -6.66, "lower_mark_eV": -10.6, "upper_mark_eV": -1.4}, "Ga 4p": {"electrons_per_atom": 2.5, "centre_eV": -4.05, "lower_mark_eV": -8.9, "upper_mark_eV": -0.7}}, "states_at_the_fermi_level_per_eV_per_atom": 0.34, "mean_states_per_eV_per_atom_in_ranges_from_the_fermi_level": {"−1.5 to 0 eV": 0.33, "−0.3 to 0 eV": 0.36, "0 to 0.3 eV": 0.33, "0 to 1.5 eV": 0.29}, "shares_at_the_fermi_level_percent": {"Ga 4p": 58, "Ga 4s": 19, "Pd 4d": 9, "the rest": 14}, "states_at_the_fermi_level_per_eV_per_atom_of_its_element": {"Pd 4d": 0.19, "Ga 4s": 0.11, "Ga 4p": 0.34}}, "ground_state": {"method": "r²SCAN", "program": "our DFT code", "energy_above_hull_meV_per_atom": 108, "magnetic_order": "none"}, "notes_on_the_results": {"notes": ["Within 1.5 eV of the Fermi level the density of states, per eV and atom and averaged over about 0.1 eV, is highest (0.40) at −0.65 eV. Within 1.5 eV of the Fermi level it is lowest (0.25) at +0.45 eV.", "The remaining notes are on the crystal's structure and ground state.", "Another structure of this formula, one built by analogy with a form of Mg₃Co₂Ga₇, in space group C2/c, lies 108 meV per atom below the crystal."]}, "run_times": {"this_property": ["Our DFT code, r²SCAN single point with density of states (12 atoms, 8×8×8 k-mesh, 15×15×15 k-mesh for the density of states): 71 s on 16 vCPUs (Intel Xeon)."]}}